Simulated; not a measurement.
{"formula": "Sm3NiGaS7", "space_group": "P6_3", "property": "effective masses", "method": {"name": "r²SCAN without spin–orbit coupling or phonons, as the bare bands' conductivity masses, averaged over each edge's carriers at 300 K", "program": "Our DFT code and BoltzTraP2 26.3.1", "known_error": "We have no test on magnets or on bands as narrow as its electrons', whose masses depend strongly on the functional, and whose real carriers often hop as small polarons."}, "notes": ["A carrier's mass is the harmonic mean over directions.", "The distance to the next band is the least at one k-point, among the states within 0.1 eV of the edge.", "Real 4f levels, which are left out, can lie within the gap, and then take the place of a band edge.", "The moments are held in their order, which a real crystal may have lost at 300 K. Another order, even of nearly the same energy, can halve or double a heavy mass.", "Coordinates of k are in the reciprocal axes of the conventional cell.", "The remaining notes are on the crystal's structure and ground state.", "Sm is calculated as trivalent, with its 4f electrons held in the core, so their moment and levels are left out. Its PAW file is pslibrary's, regenerated with an added f projector that was set by agreement with VASP.", "Sm's empty 4f level may really lie below the conduction band, and narrow the gap.", "r²SCAN can choose the wrong magnetic order, or give one to a crystal that really has none."], "caution": "Some of these results are doubtful; see the notes after them.", "values": {"electron_mass_mₑ": 5.2, "electron_masses_by_direction_mₑ": {"in the ab plane": 6.0, "along c": 4.0}, "electron_density_of_states_mass_mₑ": 5.8, "effective_density_of_conduction_states_at_300_K_per_cm3": 3.5e+20, "conduction_bottom_at": "L", "distance_to_the_next_conduction_band_of_its_spin_eV": 0.0, "hole_mass_mₑ": 2.4, "hole_masses_by_direction_mₑ": {"in the ab plane": 2.0, "along c": 4.2}, "hole_density_of_states_mass_mₑ": 6.4, "effective_density_of_valence_states_at_300_K_per_cm3": 4.1e+20, "valence_top_at": "near k = (0.2, 0, 0.33)", "distance_to_the_next_valence_band_of_its_spin_eV": 0.0}, "structure": {"cell": {"a": 9.746, "c": 6.188}, "sites": [["Sm", "6c", 0.1566, 0.376, 0], ["Ni", "2a", 0, 0, 0.1732], ["Ga", "2b", "1/3", "2/3", 0.5755], ["S", "2b", "1/3", "2/3", 0.2132], ["S", "6c", 0.0896, 0.5671, 0.7262], ["S", "6c", 0.0984, 0.2288, 0.4121]], "relaxed_in": "r²SCAN", "starting_structure": "a calculated one from the Materials Project"}, "ground_state": {"method": "r²SCAN", "program": "our DFT code", "energy_above_hull_meV_per_atom": 0, "magnetic_order_without_4f_moments": "antiferromagnetic"}, "notes_on_the_results": {"notes": ["HSE06 puts the valence top at Γ, so the holes' masses may differ from these.", "The gap of these bands, 1.62 eV, is well under HSE06's, 2.87, but HSE06 can overstate the gaps of such compounds, so either may be the nearer.", "The remaining notes are on the crystal's structure and ground state.", "Without a U, the gap in r²SCAN of a compound with moments on an open d shell can be several times too narrow."]}, "run_times": {"this_property": ["Our DFT code, r²SCAN single point with band energies, 6 runs (24 atoms, 96 k-points, spin-polarised): from 33 s (bands at 1 k-point) to 3.3 min (bands at 320 k-points) on 16 vCPUs (AMD EPYC), summing to 14 min.", "BoltzTraP2, band interpolation and Boltzmann transport (24 atoms, 14 bands, 497 irreducible k-points): 6 s on 4 vCPUs (AMD EPYC).", "Together these used 3.7 vCPU-hours."]}}